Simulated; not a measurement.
{"formula": "In2VF4", "space_group": "I4/mmm", "property": "electric field gradients and quadrupole couplings", "method": {"name": "r²SCAN+U (U = 1 eV on V)", "program": "dft", "known_error": "In our tests on 74 crystals, none a known magnet or with a U, 83 quadrupole couplings lay typically 10% from the measured ones, but small ones can be far off, and in four salts with nearly degenerate d orbitals Fe's Mössbauer splittings were mostly 1.6 to 3 times too large."}, "notes": ["The gradients are for atoms at rest. Vzz is the tensor's principal value of largest size. A coupling is the size of eQVzz/h, for the isotope's tabulated quadrupole moment Q (Stone, IAEA, INDC(NDS)-0833, 2021). A site's number counts its element's sites in the structure's order.", "Spin–orbit coupling is left out, which can move the gradients at and beside In. In our tests it moved some heavy elements' by next to nothing, and Bi's in Bi₂Se₃ by over half.", "The gradients are those of the magnetic state, whose order, uneven filling of the orbitals or slight distortion can give a site a gradient or an asymmetry that the structure's symmetry forbids. Where it makes a site's atoms differ, the largest is given. An NQR line leaves out the hyperfine field of that order, which would split it.", "The remaining notes are on the crystal's structure and ground state.", "In our tests on five chlorides and bromides, the gap in r²SCAN with a U was up to 1.5 eV too narrow. We have tested no fluoride, whose gap may be several eV too narrow.", "r²SCAN+U can choose the wrong magnetic order, or give one to a crystal that really has none."], "values": {"sites": {"In": {"Vzz_1e21_V_per_m2": -0.68, "asymmetry": 0.01, "Vzz_axis": "along c (towards a neighbouring F)", "isotope": "115In", "quadrupole_coupling_size_MHz": 12.7, "highest_NQR_line_MHz": 2.12}, "V": {"Vzz_1e21_V_per_m2": -0.87, "asymmetry": 0.0, "isotope": "51V", "quadrupole_coupling_size_MHz": 1.1, "highest_NQR_line_MHz": 0.235}, "F1": {"Vzz_1e21_V_per_m2": 6.03, "asymmetry": 0.07}, "F2": {"Vzz_1e21_V_per_m2": 3.04, "asymmetry": 0.0}}}, "structure": {"cell": {"a": 4.139, "c": 13.798}, "sites": [["In", "4e", 0, 0, 0.3476], ["V", "2a", 0, 0, 0], ["F", "4c", 0, 0.5, 0], ["F", "4e", 0, 0, 0.1506]], "relaxed_in": "r²SCAN+U (U = 1 eV on V)", "starting_structure": "a calculated one from the Alexandria database"}, "ground_state": {"method": "r²SCAN+U", "program": "dft", "energy_above_hull_meV_per_atom": 121, "magnetic_order": "antiferromagnetic"}, "notes_on_the_results": {"notes": ["By Löwdin's projections, In's p orbital along the axis of Vzz holds 0.22 electrons, and the two across it 0.22 each on average. These counts move charge from anions to cations, so they compare only between sites with like neighbours, and to about 0.03 electron. In our tests an imbalance of under 0.2 electron followed the gradient poorly."]}, "run_times": {"this_property": ["r²SCAN+U single point with electric field gradients (14 atoms, 200 k-points, spin-polarised): 19 s on 16 vCPUs (AMD EPYC).", "r²SCAN+U single point (14 atoms, 200 k-points, spin-polarised): 27 s on 16 vCPUs (AMD EPYC).", "Together these used 12 vCPU-minutes."]}}